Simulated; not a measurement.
{"formula": "ZnSiAsP", "space_group": "Cc", "property": "point defect", "of": {"defect": "Li on Zn's site"}, "method": {"name": "HSE06 supercell at one k-point, with the atoms held where r²SCAN left them after a search in PBEsol, and corrected for its size", "program": "VASP 6.6.1, with our DFT code for the band gap and the permittivities, and pydefect 0.10.1 for the correction"}, "notes": ["Charges from +1 to −1 were calculated, in a supercell of 48 atoms whose images lie 10.2 Å apart. There, at one mean-value k-point, away from Γ, VASP relaxed seven defect structures with PBEsol, and then, with r²SCAN, the best at each charge that the defect held. A relaxation stops, often at its first step in the second functional, once it is predicted to gain under 4 meV more in the first or 8 meV in the second, and that gain is counted. One that runs out of steps may have up to 50 meV left. The size correction (after Kumagai and Oba) uses a static permittivity of 11.8 to 12.0 by axis.", "Only the nearest neighbours are listed, so longer bonds may be left out.", "The remaining notes are on the crystal's structure and ground state.", "The gap in r²SCAN is typically 20 to 30% too narrow, by our tests."], "caution": "Some of these results are doubtful; see the notes after them.", "structure": {"cell": {"a": 7.771, "b": 7.766, "c": 6.576, "beta": 125.75}, "sites": [["Zn", "4a", 0, 0.1338, 0], ["Si", "4a", 0.0137, 0.3803, 0.4998], ["As", "4a", 0.1403, 0.1307, 0.7499], ["P", "4a", 0.1256, 0.3842, 0.2502]], "relaxed_in": "r²SCAN", "starting_structure": "a calculated one from the Open Quantum Materials Database"}, "values": {"host_band_gap_eV": 1.81, "stable_charges": [0, -1], "transition_levels": [{"charges": "0/-1", "above_valence_band_eV": null, "below_conduction_band_eV": null}]}, "ground_state": {"method": "r²SCAN", "program": "our DFT code", "energy_above_hull_meV_per_atom": 4, "magnetic_order": "none"}, "notes_on_the_results": {"notes": ["VASP then ran HSE06 on two of the defect's structures and on the perfect cell, with the atoms held. Those are the states that were stable in r²SCAN or might become so, and the hybrid hasn't tested any other charge. The valence-band top is the perfect cell's highest level, moved by r²SCAN's step from its k-point to the true top, and the gap of 1.8 eV is HSE06's by our DFT code.", "A carrier is widely spread in the hybrid. In so small a cell its exchange with itself and the size correction then make its level too deep, so that isn't settled. In our tests such acceptors came out 0.15 to 0.35 eV deeper than measured.", "As the Fermi level rises through the gap, the defect's charge goes from 0 to −1. (0/−1) isn't settled, and came out 0.08 eV above the valence-band top and 1.73 eV below the conduction-band bottom. No positive state was found to be stable in the gap.", "Counting from the valence-band top, the study from r²SCAN's energies, in the same gap, has (0/−1) shallow, about 0.032 eV from the valence-band top by a hydrogen-like model.", "At a charge of −1, it has 2 P at 2.38 Å and 2 As at 2.44 Å, where Zn had 2 P at 2.36 Å and 2 As at 2.45 Å. At a charge of 0, with one unpaired electron and 31% of the atoms' spin on two As, it has 2 P at 2.36 Å and 2 As at 2.46 Å, where Zn had 2 P at 2.36 Å and 2 As at 2.45 Å.", "At a charge of 0 a carrier has a wide orbital, which in so small a cell gains up to 0.14 eV too much by exchange with itself, so it may be bound that much less."], "on_the_method": {"known_error": "Only two deep acceptors' levels were checked, which were 0.06 and 0.13 eV deeper than measured."}}, "run_times": {"this_property": ["Our DFT code, r²SCAN single point (8 atoms, 60 k-points): 10 s on 4 vCPUs (AMD EPYC).", "Our DFT code, HSE06 single point with band energies (8 atoms, 100 k-points, bands at 3 k-points): 83 s on 16 vCPUs (AMD EPYC).", "Our DFT code, r²SCAN single point with band energies (8 atoms, 128 k-points, bands at 4 k-points): 17 s on 4 vCPUs (AMD EPYC).", "Our DFT code, r²SCAN DFPT Γ-point phonons, permittivity and Born charges with their ground state (8 atoms, 128 k-points, 432-point k-mesh for the density and further k-points of its own for the field's response): 75 s on 16 vCPUs (AMD EPYC).", "pydefect, finite-size charge corrections, 7 runs: 2 to 3 s each on 4 vCPUs (AMD EPYC), summing to 15 s.", "Its runs, timed or not, include those on the perfect crystal, and the semilocal search for the defect's structures."]}}